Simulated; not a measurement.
{"formula": "Ag3Au4Ga2", "space_group": "C2/m", "property": "relaxed structure and formation energy", "method": {"name": "r²SCAN", "program": "dft", "known_error": "On alloys and other crystals with few anions or none in our tests, it missed measured formation enthalpies by 0.05 eV per atom and volumes by 1.5% on average. Its competing phases and elements may have used any of our builds. Put on one zero, their energies agreed within 0.13 meV per atom in nine of ten, but about one magnetic run in fifty ended in another state."}, "notes": ["A learned potential took the relaxation's first steps, and DFT finished it. No distortion of lower symmetry was looked for, except any that an order of spins or orbitals brings, so the crystal may be unstable against one.", "The values with spin–orbit coupling rest on a further run, with no atom moved. All the others leave it out.", "The hull is built from a list of measured and predicted phases of these elements, in the same method. Most of those were relaxed by a learned potential and then loosely by DFT, which in a few left the potential's cell as it was.", "In our tests the cohesive energies of 22 transition metals missed by 0.4 eV per atom on average, and a compound carries its elements' errors in proportion.", "The states at the Fermi level are averaged over about 0.1 eV.", "A label such as Ag1 counts that element's sites, in the structure's order.", "The formation energy is relative to fcc Ag, fcc Au and α-Ga.", "Our list of phases has no other structure of this formula, so none was compared."], "structure": {"cell": {"a": 9.749, "b": 4.587, "c": 8.505, "beta": 125.65}, "sites": [["Ag", "2a", 0, 0, 0], ["Ag", "4i", 0.0086, 0, 0.6709], ["Au", "4i", 0.323, 0, 0.3911], ["Au", "4i", 0.3506, 0, 0.061], ["Ga", "4i", 0.3262, 0, 0.7206]], "relaxed_in": "r²SCAN", "before_relaxation": {"source": "a calculated one from the Alexandria database", "space_group": "C2/m", "cell": {"a": 9.786, "b": 4.609, "c": 8.573, "beta": 124.56}, "sites": [["Ag", "2a", 0, 0, 0], ["Ag", "4i", 0.008, 0, 0.6707], ["Au", "4i", 0.3242, 0, 0.397], ["Au", "4i", 0.3495, 0, 0.0639], ["Ga", "4i", 0.3284, 0, 0.7268]]}}, "values": {"formation_energy_eV_per_atom": -0.122, "energy_above_hull_meV_per_atom": 15, "cohesive_energy_eV_per_atom": 3.23, "band_gap_eV": 0.0, "states_at_fermi_level_per_eV_per_atom": 0.26, "unenhanced_sommerfeld_coefficient_mJ_per_K2_per_mol_of_atoms": 0.62, "density_g_per_cm3": 13.44, "volume_Å3_per_atom": 17.17, "magnetic_order": "none", "formation_energy_with_spin_orbit_eV_per_atom": -0.125, "band_gap_with_spin_orbit_eV": 0.0, "states_at_fermi_level_with_spin_orbit_per_eV_per_atom": 0.26, "dimensions_of_bonding": 3, "is_polar": false, "nearest_neighbours_Å": {"Au–Ga": 2.56, "Ag–Ag": 2.81}, "neighbours": {"Ag1": "2 Ag at 2.85 Å, 8 Au (4 at 2.92, 2 at 2.96 and 2 at 3.14 Å) and 4 Ga at 3.01 Å", "Ag2": "2 Ag at 2.81 and 2.85 Å, 4 Ga (1 at 2.87, 1 at 3.01 and 2 at 3.08 Å) and 8 Au at 2.95 to 3.04 Å", "Au1": "3 Ga (2 at 2.58 and 1 at 2.78 Å), 2 Au at 2.81 and 2.97 Å and 6 Ag (2 at 2.96, 2 at 3.03 and 2 at 3.04 Å)", "Au2": "2 Ga at 2.56 and 2.76 Å, 3 Au (2 at 2.79 and 1 at 2.97 Å) and 6 Ag at 2.92 to 3.14 Å", "Ga": "5 Au at 2.56 to 2.78 Å and 6 Ag (1 at 2.87, 3 at 3.01 and 2 at 3.08 Å)"}, "shortest_distances_of_other_pairs_Å": {"Ga–Ga": 3.88}, "lowest_mixture_of_other_formulas": [{"formula": "Ag4Au3", "space_group": "Immm", "share_of_atoms": 0.467, "formation_energy_eV_per_atom": -0.074, "structure_is_from": "Alexandria"}, {"formula": "AuGa", "space_group": "Pnma", "share_of_atoms": 0.444, "formation_energy_eV_per_atom": -0.219, "structure_is_from": "the Materials Project"}, {"formula": "Ag3Au", "space_group": "Pm-3m", "share_of_atoms": 0.089, "formation_energy_eV_per_atom": -0.059, "structure_is_from": "the Materials Project"}], "energy_above_that_mixture_meV_per_atom": 15}, "notes_on_the_results": {"notes": ["The relaxed crystal is itself among the listed phases, one from Alexandria.", "No lower state came from starting with parallel spins."]}, "run_times": {"relaxation_and_ground_state": ["The learned potential PET-MAD, first guess at the structure, which DFT may not use (9 atoms): 11 s on 4 vCPUs (AMD EPYC).", "r²SCAN single point, 2 runs (9 atoms): 12 s (60 k-points, spin-polarised) and 12 s (240 k-points, light settings) on 4 vCPUs (AMD EPYC).", "r²SCAN single point, 3 runs (9 atoms): from 8 s (240 k-points, spin-polarised, light settings) to 12 s (648 k-points) on 16 vCPUs (AMD EPYC), summing to 29 s.", "r²SCAN relaxation, 2 runs (9 atoms, 5 steps): 13 s (240 k-points) and 23 s (648 k-points) on 16 vCPUs (AMD EPYC).", "r²SCAN single point with band energies (9 atoms, 324 k-points, bands at 403 k-points): 23 s on 16 vCPUs (AMD EPYC).", "r²SCAN single point with density of states (9 atoms, 162 k-points, 1,296-point k-mesh for the density of states): 17 s on 16 vCPUs (AMD EPYC).", "r²SCAN+SOC single point with density of states (9 atoms, 162 k-points, 1,296-point k-mesh for the density of states): 56 s on 16 vCPUs (AMD EPYC).", "Together these used 45 vCPU-minutes."]}}